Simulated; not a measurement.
{"formula": "TaNiRuIr", "space_group": "Pmmm", "property": "vacancy", "of": {"defect": "Ir vacancy", "ends_as": "Ru on Ir's site, 4.6 Å from a vacancy of Ru", "charge": 0}, "method": {"name": "r²SCAN supercell, relaxed in a fixed cell", "program": "dft", "known_error": "In 25 pure metals the vacancy's energy was 0.3 eV from the measured one on average and up to 1.1 eV off; no alloy or metallic compound was checked, and of magnetic compounds only two oxides, whose O vacancies were 0.3 and 0.9 eV too high."}, "notes": ["It is in a supercell of 64 atoms that repeats every 10.6 Å.", "In the compound the chemical potential of Ir is at most its element's, and wherever it is lower, the vacancy costs less by as much.", "The values leave out spin–orbit coupling."], "structure": {"cell": {"a": 3.69, "b": 3.831, "c": 3.916}, "sites": [["Ta", "1a", 0, 0, 0], ["Ni", "1g", 0, 0.5, 0.5], ["Ru", "1f", 0.5, 0.5, 0], ["Ir", "1d", 0.5, 0, 0.5]], "relaxed_in": "r²SCAN", "starting_structure": "a calculated one from the Alexandria database"}, "values": {"formation_energy_with_its_atom_put_in_its_element_eV": 2.64, "the_same_with_no_atom_moved_eV": 3.15, "element_as": "fcc Ir (space group Fm-3m)", "change_of_net_moment_muB": 0.0}, "ground_state": {"method": "r²SCAN", "program": "dft", "energy_above_hull_meV_per_atom": 7, "magnetic_order": "none"}, "notes_on_the_results": {"notes": ["Relaxing moves the nearest atoms: 4 Ni by 0.01 Å outwards; 4 Ta by 0.01 Å inwards on average; 4 Ru by 0.01 Å inwards. One Ru atom moves into the empty site and leaves its own, so the defect is an antisite, 4.6 Å from a vacancy of Ru. The distances that shorten by 0.4 Å or more, to under 3.6 Å, are 1 Ru–Ta from 5.86 to 2.67 Å, 1 Ru–Ta from 4.73 to 2.68 Å, 1 Ru–Ta from 7.05 to 2.68 Å, 1 Ru–Ru from 3.69 to 2.72 Å, 2 Ru–Ru from 5.35 to 2.73 Å, 1 Ru–Ru from 6.60 to 2.74 Å and 3 more, which may include new bonds.", "A learned potential (PET-OMat) gave DFT its first guess, and found no other low minimum by pushing the atoms around this vacancy. The potential also relaxed nearby atoms of other elements into the empty site. Only its lowest result was a further starting structure for DFT, with one Ru moved in from 4.6 Å away, though the nearest Ru lies at 2.7 Å. That led to the lowest form. A form with the site still empty could persist behind a barrier, which wasn't calculated. Such a search can miss a still lower form. Also relaxed: the same site from its first guess, 0.30 eV higher (its largest move is Ta's 0.08 Å)."]}, "run_times": {"this_property": ["The learned potential PET-OMat, relaxations of a supercell with a vacancy (63 atoms, 1 defect position): 25 s on 16 vCPUs (AMD EPYC).", "r²SCAN relaxation in a fixed cell (63 atoms, 16 k-points, 4 steps): 36 s on 16 vCPUs (AMD EPYC).", "r²SCAN single point, 4 runs (63 atoms): from 21 s (16 k-points) to 1.9 min (192 k-points) on 16 vCPUs (AMD EPYC), summing to 4.1 min.", "r²SCAN single point, 2 runs (4 atoms): 4 s (256 k-points) and 14 s (3,072 k-points) on 4 vCPUs (AMD EPYC).", "r²SCAN relaxation in a fixed cell, 2 runs (16 k-points): 1.7 min (64 atoms, 4 steps) and 3.8 min (63 atoms, 5 steps) on 16 vCPUs (Intel Xeon).", "r²SCAN single point, 3 runs (63 atoms): from 2.2 min (16 k-points, spin-polarised) to 9.8 min (192 k-points) on 16 vCPUs (Intel Xeon), summing to 14 min.", "Together these used 6.7 vCPU-hours.", "Its runs, timed or not, include those on the perfect crystal, but not any shared ones behind its element's energy.", "Besides those, the learned potential PET-OMat, relaxations with an atom of another element moved into the empty site: 3 min on 16 vCPUs (Intel Xeon), for 64 vacancies at once."]}}